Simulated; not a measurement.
{"formula": "K2RuO3", "space_group": "P6_3/m", "property": "refractive index and optical absorption", "method": {"name": "r²SCAN by independent particles, moved to HSE06's gap, without excitons, local fields, phonons or spin–orbit coupling", "program": "dft", "known_error": "We have no test on magnets, and in our tests on 54 other crystals with direct gaps over 1.2 eV, it missed the refractive index measured below the gap by 3% on average."}, "notes": ["In a magnet one shift for all transitions is crude, and those within an ion's own shell, which colour many such crystals, are missing.", "The onsets share the error of HSE06's gap. In our one test on a magnet of a 4d or 5d metal HSE06's gap was about 2 eV wider than the measured one, and in 44 magnetic insulators of 3d metals it missed by 0.7 eV on average.", "The remaining notes are on the crystal's structure and ground state.", "r²SCAN can choose the wrong magnetic order, or give one to a crystal that really has none."], "caution": "The crystal's structure or ground state is in some doubt; see the notes after the results.", "structure": {"cell": {"a": 6.381, "c": 7.197}, "sites": [["K", "2b", 0, 0, 0], ["K", "2c", "1/3", "2/3", 0.25], ["Ru", "2d", "2/3", "1/3", 0.25], ["O", "6h", 0.3595, 0.1016, 0.25]], "relaxed_in": "r²SCAN", "starting_structure": "a calculated one from the Open Quantum Materials Database"}, "values": {"refractive_index_at_long_wavelengths": 1.75, "electronic_permittivity": 3.08, "refractive_index_at_589_nm": 1.8, "refractive_index_at_589_nm_by_polarisation": {"across c": 1.86, "along c": 1.66}, "birefringence_at_long_wavelengths": 0.191, "birefringence_at_589_nm": 0.206, "abbe_number": 25, "onset_of_direct_absorption_at_1_per_μm_eV": 3.4, "onset_above_band_gap_eV": 0.01, "onset_of_direct_absorption_at_10_per_μm_eV": 4.98, "direct_absorption_at_589_nm_per_μm": 0, "efficiency_of_an_ideal_solar_cell_0.5_μm_thick_by_direct_absorption_percent": 0.6}, "ground_state": {"method": "r²SCAN", "program": "dft", "energy_above_hull_meV_per_atom": 21, "magnetic_order": "antiferromagnetic"}, "notes_on_the_results": {"notes": ["Every transition is moved up by 1.42 eV, which makes the least direct gap 3.40 eV, as in HSE06. That is also its band gap, to within 0.02 eV.", "The transition across r²SCAN's least direct gap, at L, is forbidden or nearly so: its Kane energy 2|p|²/m is under 0.01 eV. The first transition at that point whose mean Kane energy is 1 eV or more lies 2.47 eV higher.", "Up to 10 eV, the mean ε₂, smoothed by 0.1 eV, has 6 peaks, of which the lowest in energy and the most prominent are 0.91 at 5.2 eV, 4.7 at 5.9 eV, 8.1 at 7.1 eV and 4.0 at 9.6 eV.", "The remaining notes are on the crystal's structure and ground state.", "The crystal's relaxation began in space group P-3 with 12 atoms in the primitive cell, and ended within 0.03 Å of the higher symmetry of space group P6_3/m.", "Without a U, the gap in r²SCAN of a compound with moments on an open d shell can be several times too narrow.", "The ground state leaves out spin–orbit coupling, which is strong on Ru, and can change or remove the moments, and with them the order and any gap."]}, "run_times": {"this_property": ["HSE06 single point with band energies (12 atoms, 36 k-points, bands at 3 k-points, spin-polarised): 76 s on 16 vCPUs (Intel Xeon).", "r²SCAN single point with independent-particle optics (12 atoms, 144 k-points, 111 bands, k·p interpolation between the k-points, spin-polarised): 49 s on 16 vCPUs (Intel Xeon).", "r²SCAN single point with independent-particle optics (12 atoms, 144 k-points, 1 k-point for the optics, 30 empty bands, spin-polarised): 15 s on 16 vCPUs (AMD EPYC).", "Together these used 37 vCPU-minutes."]}}